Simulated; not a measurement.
{"formula": "AlCr3VS8", "space_group": "R3m", "property": "surface energy and band edges", "of": {"face": "(1 1 -2 0)", "termination": "half a plane of Cr2S4, with AlCrVS4 at 1.76 Å beneath it as cut"}, "method": {"name": "r²SCAN on a slab, with HSE06 for the band edges that are marked so", "program": "dft", "known_error": "Magnets with a gap are untested, and on ten faces of other crystals ionisation energies were on average 0.8 eV too low in r²SCAN and 0.4 eV off in HSE06, and up to 1.7 and 1.1 too low."}, "notes": ["The slab was started in the crystal's magnetic order, and no other was tried at the face.", "The band edges are the crystal's own, and leave out the face's states in the gap.", "The moments are sizes, for each element's outermost atoms, however deep those lie. Each is within a sphere whose radius is about 0.4 of its atom's shortest bond, so a change in that bond at the face changes the value by that alone.", "The cut leaves half of one plane on each side, and a face that ends in a whole plane can have very different values.", "The cut breaks 8.8 Cr–S (2.45 to 2.47 Å) and 2.9 V–S (2.58 Å) bonds per nm², for the two new faces together.", "The slab's atoms weren't shaken in DFT, so any distortion that orders the orbitals at the face may have been missed. In our tests with a U on six faces whose ions have a choice of orbitals, shaking lowered two surface energies, by 12 and 23%.", "The slab is bare and stoichiometric. A learned potential (PET-OMat) chose its cut and starting positions, from which r²SCAN relaxed it, with its middle held. A reconstruction may have been missed.", "The remaining notes are on the crystal's structure and ground state.", "r²SCAN can choose the wrong magnetic order, or give one to a crystal that really has none."], "caution": "Some of these results are doubtful; see the notes after them.", "structure": {"cell": {"a": 6.978, "c": 16.875}, "sites": [["Al", "3a", 0, 0, 0], ["Cr", "9b", 0.1568, 0.8432, 0.4587], ["V", "3a", 0, 0, 0.6041], ["S", "3a", 0, 0, 0.3776], ["S", "3a", 0, 0, 0.8659], ["S", "9b", 0.1547, 0.8453, 0.7087], ["S", "9b", 0.1701, 0.8299, 0.2054]], "relaxed_in": "r²SCAN", "starting_structure": "a calculated one, made by putting other elements into a structure from the Materials Project or the Crystallography Open Database and relaxing it with the learned potential PET-OMat", "slab": {"atoms": 130, "thickness_A": 17.5, "surface_cell": {"a": 11.98, "b": 12.07, "gamma": 69.9}}}, "values": {"surface_energy_J_per_m2": 0.79, "ionisation_energy_eV": 6.02, "electron_affinity_eV": 5.51, "ionisation_energy_hse06_eV": 6.52, "electron_affinity_hse06_eV": 5.05, "gap_at_face_eV": 0.41, "filled_surface_states_above_valence_top_eV": 0.11, "tensile_surface_stress_averaged_over_directions_N_per_m": 0.6, "outer_atoms_move_out_from_slab_middle_A": {"Cr": -0.51, "S": 0.0}, "moment_within_spheres_of_topmost_atoms_μB": {"Cr": 1.89, "V": 1.43}, "their_moment_within_spheres_in_the_crystal_μB": {"Cr": 2.61, "V": 0.9}}, "ground_state": {"method": "r²SCAN", "program": "dft", "energy_above_hull_meV_per_atom": 6, "magnetic_order": "antiferromagnetic"}, "notes_on_the_results": {"notes": ["Those differ slightly, which adds to the error of any difference between the runs, and can by itself fail a check.", "The remaining notes are on the crystal's structure and ground state.", "In its magnetic order, a distortion strains the crystal by up to 0.5% and shifts atoms by up to 0.03 Å, which is averaged out in the structure that is given.", "Without a U, the gap in r²SCAN of a compound with moments on an open d shell can be several times too narrow."]}, "run_times": {"this_property": ["The learned potential PET-OMat, first guess at the structure, which DFT may not use (26 atoms): 10 s on 4 vCPUs (AMD EPYC).", "The learned potential PET-OMat, screening and relaxations of candidate slabs, 7 runs: from 9 s (at most 96 atoms) to 4.5 min (at most 200 atoms, 4 faces) on 16 vCPUs (AMD EPYC), summing to 17 min.", "r²SCAN single point, 16 runs (spin-polarised): from 38 s (78 atoms, 4 k-points, cell with vacuum) to 20 min (208 atoms, 6 k-points, cell with vacuum) on 16 vCPUs, summing to 89 min.", "r²SCAN single point, 2 runs (156 atoms, 20 k-points, spin-polarised, cell with vacuum): 13 to 36 min each on 32 vCPUs (Intel Xeon).", "r²SCAN relaxation in a fixed cell (78 atoms, 4 k-points, spin-polarised, cell with vacuum, 9 steps): 38 min on 16 vCPUs (AMD EPYC).", "r²SCAN relaxation in a fixed cell, 4 runs (4 k-points, spin-polarised, cell with vacuum): from 2.6 min (130 atoms, 6 steps) to 8.9 min (130 atoms, 7 steps) on 16 vCPUs (AMD EPYC), summing to 23 min.", "r²SCAN relaxation in a fixed cell, 2 runs (spin-polarised, cell with vacuum): 11 min (156 atoms, 12 k-points, 3 steps) and 17 min (208 atoms, 4 k-points, 7 steps) on 32 vCPUs (Intel Xeon).", "r²SCAN single point with band energies, 4 runs (spin-polarised): from 11 s (26 atoms, 18 k-points, bands at 1 k-point) to 18 min (208 atoms, 6 k-points, bands at 10 k-points, cell with vacuum) on 16 vCPUs (AMD EPYC), summing to 26 min.", "r²SCAN single point with band energies (156 atoms, 20 k-points, bands at 14 k-points, spin-polarised, cell with vacuum): 19 min on 32 vCPUs (Intel Xeon).", "HSE06 single point, 2 runs (spin-polarised): 69 s (26 atoms, 18 k-points) and 12 min (78 atoms, 4 k-points, cell with vacuum) on 16 vCPUs (AMD EPYC).", "HSE06 single point, 2 runs (spin-polarised, cell with vacuum): 12 min (130 atoms, 2 k-points) and 13 min (104 atoms, 4 k-points) on 32 vCPUs (Intel Xeon).", "Together these used 119 vCPU-hours.", "These runs were for 4 cuts of its faces together."]}}